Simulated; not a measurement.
{"formula": "Zn2OS", "space_group": "I-42d", "property": "refractive index and optical absorption", "method": {"name": "r²SCAN by independent particles, moved to HSE06's gap, without excitons, local fields, phonons or spin–orbit coupling", "program": "dft", "known_error": "In our tests on 54 crystals with direct gaps over 1.2 eV, it missed the refractive index measured below the gap by 3% on average, while Abbe numbers were about a quarter too high, and absorption near the edge was often only half the measured."}, "notes": ["The onsets share the error of HSE06's gap. In our tests on 150 semiconductors to which it gave 1 to 4 eV, HSE06 missed the measured gap by 0.3 eV on average, and was up to about 1 eV too narrow in ionic ones.", "The remaining notes are on the crystal's structure and ground state.", "The gap of an oxide of Zn, Cd, In or tetravalent Sn in r²SCAN is often half the real one."], "structure": {"cell": {"a": 4.958, "c": 9.901}, "sites": [["Zn", "8d", 0.1943, 0.25, 0.125], ["O", "4a", 0, 0, 0], ["S", "4b", 0, 0, 0.5]], "relaxed_in": "r²SCAN", "starting_structure": "a calculated one from the Open Quantum Materials Database"}, "values": {"refractive_index_at_long_wavelengths": 2.2, "electronic_permittivity": 4.84, "refractive_index_at_589_nm": 2.31, "birefringence_at_long_wavelengths": 0.012, "birefringence_at_589_nm": 0.001, "abbe_number": null, "onset_of_direct_absorption_at_1_per_μm_eV": 2.65, "onset_above_band_gap_eV": 0.08, "onset_of_direct_absorption_at_10_per_μm_eV": 3.77, "direct_absorption_at_589_nm_per_μm": 0, "efficiency_of_an_ideal_solar_cell_0.5_μm_thick_by_direct_absorption_percent": 9.6}, "ground_state": {"method": "r²SCAN", "program": "dft", "energy_above_hull_meV_per_atom": 65, "magnetic_order": "none"}, "notes_on_the_results": {"notes": ["Every transition is moved up by 0.84 eV, which makes the least direct gap 2.56 eV, as in HSE06. That is also its band gap.", "The transition across r²SCAN's least direct gap, at Γ, is allowed: its Kane energy 2|p|²/m is 2.50 eV, as a mean over polarisations (0.00 across c and 7.5 along c).", "Some polarisation reaches 1 per μm at 2.57 eV, and at 2.78 eV all of them do, a spread of 0.21 eV. By axis, it is first reached at 2.78 eV across c and 2.57 eV along c.", "Up to 10 eV, the mean ε₂, smoothed, has peaks of 4.7 at 6.1 eV and 8.0 at 9.1 eV.", "The mean index rises by 0.1345 from 656 to 486 nm, for an Abbe number of 9.7, which doesn't count, since the crystal absorbs at or near those wavelengths.", "Sunlight (AM1.5G) offers 5.5 mA/cm² above the band gap of 2.56 eV, of which a film 500 nm thick on a mirror, with no reflection at its front, absorbs 4.6. With only the radiative loss of a perfect absorber with that gap, a film's efficiency would be 9.6%."]}, "run_times": {"this_property": ["HSE06 single point with band energies (8 atoms, 75 k-points, bands at 1 k-point): 17 s on 16 vCPUs (AMD EPYC).", "r²SCAN single point with independent-particle optics, 2 runs (8 atoms, 128 k-points): 7 s (1 k-point for the optics, 13 empty bands) and 69 s (26 empty bands) on 4 vCPUs (AMD EPYC).", "Together these used 9.6 vCPU-minutes."]}}